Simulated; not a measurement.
{"material": "amorphous SiO₂/largely crystalline HfO₂ with an oxide layer of 75% Mg and 25% Sc", "family": "dipole layers between amorphous silica and largely crystalline hafnia", "design": {"dopant": "Mg", "codopant": "Sc", "share": 25}, "added_cations_1e14_per_cm2": {"Mg": 5.44, "Sc": 1.81}, "method": "Learned potentials made this structure. NEP89 quenched the two films, and PET-MAD relaxed them, and then, with every mass set to 25 u, melted the middle of the stack at 5000 K, held it at 3200 K for 4.5 ps, cooled it to 1400 K in 9 ps and then to 100 K, and relaxed it. r²SCAN at 500 eV (PAW, Γ point, dipole correction) then relaxed it for up to 12 steps, towards 0.12 eV/Å. Atoms tagged 0 stayed where the potentials put them, and those tagged 2 moved as one body. The undoped stacks' and crystalline oxides' values were calculated beforehand in the DFT code, with the same PAW files. A threshold shift is the vacuum step of a blank, which is the same stack with a layer of HfO₂, less this stack's.", "check_against_measurements": "This method missed its check: for six elements, differences between mean shifts were 0.32 V off, where 0.25 was allowed and predicting no change gives 0.44. That supports a large change's direction, and not its size. The other quantities are unchecked. Measured with Sc alone, in other stacks: −0.05 V for a whole film of its oxide, with fixed charge taken out (Adachi et al., ECS Transactions 11(4), 157, 2007).", "limits": "There is no silicon channel, gate metal or fixed charge, and the layer was put at the interface by hand. The potentials have no explicit long-range electrostatics. PET-MAD's energies favour large dipoles more than r²SCAN's do, so it probably exaggerates differences between layers. The slab's free faces can set its gap. The melt's height is fixed by an assumed volume for each oxide, which the added thickness mostly repeats.", "note": "This is one small glass. Its step scatters from glass to glass by 0.6 to 1.2 V, depending on the layer, so only the mean of many is a prediction. A state's shares are as the DFT code divides it among the atoms, and another division would give other shares.", "zero_of_the_shifts": "The blank only adds HfO₂ to HfO₂, which should shift nothing, yet its vacuum step lies 0.26 ± 0.05 V from that of the stack with no layer, for an unknown cause. So the zero of these shifts is unsure by about that much, and those from the blank were mostly more negative than the measured ones.", "threshold_shift_of_all_cells_V": {"mean": -0.385, "standard_error": 0.079, "cells": 128, "mean_from_the_stack_with_no_layer": -0.121}, "r2SCAN": {"vacuum_step_hafnia_less_silica_eV": -0.212, "slab_gap_eV": 3.833, "highest_filled_state_shares": {"O": 0.95, "Si": 0.0, "Hf": 0.05, "Mg": 0.0, "Sc": 0.0}, "lowest_empty_state_shares": {"O": 0.5, "Si": 0.07, "Hf": 0.26, "Mg": 0.04, "Sc": 0.12}, "threshold_shift_V": -0.536, "largest_force_left_eV_per_angstrom": 0.34, "dopants": {"Mg": {"effective_coordination_number": 4.1, "oxygen_bond_angstrom": 2.029, "share_of_its_oxygens_on_Si": 0.52, "share_of_its_oxygens_on_Hf": 0.72}, "Sc": {"effective_coordination_number": 4.55, "oxygen_bond_angstrom": 2.044, "share_of_its_oxygens_on_Si": 0.56, "share_of_its_oxygens_on_Hf": 0.56}}, "Si_O_Si_bridges": 40, "oxygens_on_one_Si": 16, "O_O_bonds": 0}, "structure_from_the_learned_potentials": {"cell_angstrom": [10.5, 10.5, 28.0], "elements": "O Si Si O Si Si O O O O O O O O Si Si O Si O O Si O Si O O O O O O O O O Si Si Si Si O Si O O O O O O O O O Si Si Si O O Si O Si Si Si O O Si O Si O O O O O O O O Si O O O O Hf O Hf Hf O O Hf O O Hf O O O O O O O O O Hf O O O O Hf Hf O Hf Hf Hf O O Hf O Hf O O Hf Hf Hf O Hf O Hf Hf O Hf O O O O O O O O O O O O Hf O O Hf O O Hf Hf O O Mg O Sc O O Mg Mg O Sc O Mg O O O Mg Mg O", "tags": "00111101010010011110101010000111100000111001111110000100010111100000100121211221211121122222111212121221122221222221121211111112212111122221121211111111111111111", "positions_angstrom": [[3.792, 8.636, 7.577], [7.759, 6.128, 5.844], [9.734, 1.153, 9.354], [6.623, 9.333, 14.342], [10.474, 8.748, 8.907], [0.479, 8.382, 11.994], [2.529, 9.743, 5.648], [4.218, 4.915, 9.766], [0.84, 8.974, 7.451], [9.609, 7.358, 8.892], [9.82, 1.981, 7.979], [0.315, 0.647, 5.959], [0.708, 8.637, 10.355], [5.934, 2.507, 5.553], [5.158, 8.145, 8.318], [5.284, 10.012, 13.762], [8.104, 3.904, 11.722], [3.192, 1.134, 8.991], [9.984, 9.744, 16.645], [5.305, 6.587, 7.936], [1.572, 2.32, 11.028], [7.894, 6.068, 7.455], [4.645, 4.838, 11.35], [7.062, 10.428, 5.507], [6.487, 3.111, 9.555], [6.581, 5.103, 5.395], [7.075, 1.338, 7.705], [5.059, 8.904, 5.27], [7.426, 7.683, 5.435], [5.181, 8.502, 9.873], [1.964, 8.535, 12.638], [6.121, 0.518, 10.136], [7.939, 3.44, 10.218], [0.003, 4.905, 5.982], [1.467, 10.311, 6.732], [2.9, 5.617, 5.777], [6.392, 8.9, 7.575], [5.436, 4.038, 5.861], [5.298, 3.428, 12.16], [3.287, 4.99, 12.19], [8.593, 1.954, 10.146], [0.161, 3.307, 5.829], [8.515, 2.015, 5.656], [5.837, 5.859, 11.639], [10.005, 9.565, 12.671], [0.462, 1.283, 10.433], [2.693, 2.43, 9.858], [5.381, 2.764, 13.681], [6.093, 1.628, 8.941], [7.073, 1.446, 6.087], [10.377, 5.223, 7.581], [4.625, 1.343, 8.285], [3.629, 8.592, 5.941], [8.816, 4.77, 9.598], [6.535, 8.962, 5.936], [9.963, 1.967, 6.359], [4.356, 5.309, 8.2], [0.955, 3.726, 11.584], [9.2, 5.596, 5.261], [0.914, 9.467, 15.914], [3.488, 10.478, 10.119], [4.976, 9.946, 10.582], [9.524, 10.085, 9.021], [1.372, 5.433, 5.309], [4.016, 4.548, 5.19], [2.956, 5.472, 7.402], [5.168, 4.098, 7.476], [2.117, 0.875, 7.806], [6.812, 3.311, 14.278], [3.246, 7.139, 5.369], [9.157, 5.873, 8.434], [5.298, 1.164, 13.818], [4.19, 7.48, 22.811], [8.975, 2.65, 16.708], [0.693, 10.294, 22.766], [6.05, 10.066, 18.588], [4.041, 9.442, 19.034], [0.692, 3.674, 21.276], [4.193, 8.926, 21.289], [4.19, 3.802, 19.15], [5.944, 5.089, 20.794], [2.436, 5.248, 18.653], [2.489, 1.692, 17.674], [8.968, 5.099, 13.621], [4.191, 3.673, 21.278], [8.596, 7.725, 15.073], [5.494, 1.363, 17.614], [5.944, 10.339, 20.804], [0.691, 5.04, 22.751], [7.69, 10.293, 22.765], [7.694, 5.041, 22.751], [2.442, 5.088, 20.795], [9.956, 4.881, 15.906], [1.197, 0.061, 14.715], [10.169, 6.4, 14.726], [7.689, 2.236, 22.807], [7.694, 8.97, 19.145], [7.689, 7.48, 22.809], [4.359, 6.432, 18.632], [5.941, 6.336, 22.381], [3.616, 7.938, 17.443], [4.19, 2.234, 22.809], [0.692, 8.928, 21.291], [7.258, 2.544, 17.656], [9.087, 3.328, 14.804], [2.443, 2.559, 20.993], [9.442, 7.813, 20.999], [7.692, 8.927, 21.29], [9.441, 10.34, 20.809], [2.161, 3.973, 13.474], [5.941, 7.813, 20.998], [2.441, 10.34, 20.806], [9.441, 6.334, 22.381], [9.44, 1.092, 22.39], [2.441, 6.335, 22.381], [0.246, 1.082, 18.685], [4.021, 2.823, 17.443], [0.692, 2.236, 22.805], [9.44, 10.042, 18.628], [5.941, 1.088, 22.388], [0.439, 2.956, 14.128], [6.03, 5.318, 18.637], [3.042, 4.446, 16.833], [0.929, 4.011, 19.055], [3.919, 9.463, 14.385], [1.624, 5.664, 14.189], [6.966, 6.483, 17.411], [9.441, 2.561, 20.995], [4.196, 10.292, 22.763], [5.797, 3.997, 17.002], [4.193, 5.039, 22.751], [1.955, 6.946, 17.903], [0.666, 9.118, 19.207], [2.1, 1.596, 12.415], [6.687, 7.541, 15.746], [9.442, 5.088, 20.793], [5.94, 2.56, 20.994], [7.69, 3.675, 21.276], [2.442, 7.814, 20.999], [2.196, 9.528, 16.973], [2.038, 0.082, 18.764], [2.442, 1.09, 22.388], [7.461, 3.81, 19.103], [0.692, 7.48, 22.81], [9.853, 5.039, 11.772], [10.331, 6.919, 12.346], [6.962, 5.054, 13.049], [7.794, 0.832, 18.473], [4.02, 7.048, 15.72], [2.617, 10.275, 13.225], [4.593, 5.156, 15.599], [0.971, 7.987, 15.251], [0.078, 1.003, 13.355], [6.164, 6.01, 14.629], [0.201, 2.805, 17.792], [8.901, 1.233, 14.217], [4.06, 3.429, 14.48], [5.047, 9.74, 12.155], [2.716, 7.545, 14.251], [8.592, 9.627, 14.241], [5.663, 8.86, 17.052]]}, "structure_after_r2SCAN": {"cell_angstrom": [10.5, 10.5, 28.0], "elements": "O Si Si O Si Si O O O O O O O O Si Si O Si O O Si O Si O O O O O O O O O Si Si Si Si O Si O O O O O O O O O Si Si Si O O Si O Si Si Si O O Si O Si O O O O O O O O Si O O O O Hf O Hf Hf O O Hf O O Hf O O O O O O O O O Hf O O O O Hf Hf O Hf Hf Hf O O Hf O Hf O O Hf Hf Hf O Hf O Hf Hf O Hf O O O O O O O O O O O O Hf O O Hf O O Hf Hf O O Mg O Sc O O Mg Mg O Sc O Mg O O O Mg Mg O", "tags": "00111101010010011110101010000111100000111001111110000100010111100000100121211221211121122222111212121221122221222221121211111112212111122221121211111111111111111", "positions_angstrom": [[3.792, 8.636, 7.577], [7.759, 6.128, 5.844], [9.708, 1.164, 9.35], [6.513, 9.619, 14.283], [10.448, 8.771, 8.842], [0.407, 8.525, 11.765], [2.529, 9.743, 5.648], [4.073, 5.026, 9.766], [0.84, 8.974, 7.451], [9.598, 7.374, 8.864], [9.82, 1.981, 7.979], [0.315, 0.647, 5.959], [0.826, 8.771, 10.172], [5.934, 2.507, 5.553], [5.158, 8.145, 8.318], [5.215, 10.361, 13.666], [8.063, 3.926, 11.765], [3.193, 1.151, 8.971], [9.527, 9.959, 16.069], [5.305, 6.587, 7.936], [1.591, 2.478, 10.887], [7.894, 6.068, 7.455], [4.489, 5.161, 11.338], [7.062, 10.428, 5.507], [6.484, 3.095, 9.569], [6.581, 5.103, 5.395], [7.075, 1.338, 7.705], [5.059, 8.904, 5.27], [7.426, 7.683, 5.435], [5.133, 8.522, 9.862], [1.866, 8.728, 12.48], [6.09, 0.502, 10.15], [7.922, 3.45, 10.255], [0.003, 4.905, 5.982], [1.467, 10.311, 6.732], [2.9, 5.617, 5.777], [6.392, 8.9, 7.575], [5.436, 4.038, 5.861], [5.166, 3.76, 12.025], [3.21, 5.348, 12.326], [8.587, 1.96, 10.182], [0.161, 3.307, 5.829], [8.515, 2.015, 5.656], [5.729, 6.155, 11.47], [9.864, 9.695, 12.296], [0.454, 1.38, 10.419], [2.693, 2.509, 9.716], [5.274, 2.986, 13.47], [6.09, 1.611, 8.955], [7.073, 1.446, 6.087], [10.377, 5.223, 7.581], [4.625, 1.343, 8.285], [3.629, 8.592, 5.941], [8.777, 4.772, 9.594], [6.535, 8.962, 5.936], [9.963, 1.967, 6.359], [4.356, 5.309, 8.2], [1.011, 3.924, 11.349], [9.2, 5.596, 5.261], [0.526, 9.638, 15.477], [3.45, 10.535, 10.127], [4.917, 9.95, 10.596], [9.486, 10.108, 8.99], [1.372, 5.433, 5.309], [4.016, 4.548, 5.19], [2.956, 5.472, 7.402], [5.168, 4.098, 7.476], [2.117, 0.875, 7.806], [6.634, 3.609, 14.139], [3.246, 7.139, 5.369], [9.157, 5.873, 8.434], [5.52, 1.43, 13.305], [3.713, 7.757, 22.294], [8.466, 2.606, 16.185], [0.216, 10.572, 22.249], [5.579, 10.351, 18.118], [3.572, 9.697, 18.548], [0.215, 3.952, 20.759], [3.716, 9.203, 20.772], [3.708, 4.027, 18.585], [5.467, 5.367, 20.277], [2.002, 5.44, 18.119], [2.167, 1.885, 17.177], [8.813, 5.347, 13.511], [3.714, 3.951, 20.761], [8.322, 7.783, 14.89], [5.086, 1.599, 17.009], [5.467, 10.616, 20.287], [0.214, 5.317, 22.234], [7.213, 10.571, 22.248], [7.217, 5.318, 22.234], [1.965, 5.365, 20.278], [9.71, 4.746, 15.863], [0.866, 0.235, 14.318], [9.869, 6.411, 14.858], [7.212, 2.513, 22.29], [7.244, 9.276, 18.624], [7.212, 7.758, 22.292], [3.913, 6.663, 18.072], [5.464, 6.613, 21.864], [3.178, 8.198, 16.94], [3.713, 2.511, 22.292], [0.215, 9.205, 20.774], [6.775, 2.791, 17.143], [8.783, 3.326, 14.363], [1.966, 2.837, 20.477], [8.965, 8.09, 20.482], [7.215, 9.204, 20.773], [8.964, 10.617, 20.292], [1.959, 4.007, 13.342], [5.464, 8.09, 20.481], [1.964, 10.618, 20.29], [8.964, 6.612, 21.864], [8.963, 1.37, 21.873], [1.964, 6.613, 21.864], [-0.209, 1.419, 18.075], [3.603, 3.049, 16.798], [0.215, 2.513, 22.288], [8.971, 10.41, 18.132], [5.464, 1.366, 21.871], [0.176, 3.07, 13.713], [5.588, 5.552, 18.194], [2.575, 4.668, 16.217], [0.473, 4.274, 18.579], [3.861, 10.25, 14.465], [1.108, 5.652, 13.907], [6.686, 6.719, 17.125], [8.964, 2.838, 20.478], [3.719, 10.569, 22.246], [5.368, 4.313, 16.551], [3.716, 5.317, 22.234], [1.5, 7.128, 17.33], [0.157, 9.436, 18.688], [2.113, 1.847, 12.305], [6.408, 7.769, 15.49], [8.966, 5.365, 20.276], [5.463, 2.838, 20.478], [7.213, 3.952, 20.759], [1.965, 8.091, 20.482], [1.741, 9.743, 16.563], [1.569, 0.381, 18.279], [1.965, 1.368, 21.872], [7.041, 4.054, 18.597], [0.215, 7.758, 22.293], [9.884, 5.2, 11.752], [10.268, 7.069, 11.957], [6.843, 5.373, 12.89], [7.286, 1.163, 18.119], [3.563, 7.31, 15.196], [2.489, 10.455, 13.171], [4.26, 5.461, 15.226], [0.593, 8.134, 14.863], [-0.163, 1.109, 12.836], [5.863, 6.252, 14.354], [-0.451, 3.289, 17.266], [8.66, 1.361, 13.715], [3.898, 3.409, 14.313], [4.914, 9.705, 12.164], [2.187, 7.321, 13.792], [8.464, 9.806, 14.18], [5.239, 9.009, 16.685]]}, "run_times": ["melt and quench of 2 cells with the learned potential PET-MAD, 64 runs (161 atoms): 1,972 to 5,791 s each on 4 vCPUs (AMD EPYC, Intel Xeon).", "r²SCAN relaxation, 128 runs (161 atoms): 85 to 767 s each on 16 vCPUs (AMD EPYC, Intel Xeon).", "HSE06 single point, 4 runs (161 atoms): 411 to 1,130 s each on 16 vCPUs (AMD EPYC, Intel Xeon)."]}